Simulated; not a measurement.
{"title": "HCl turning OH into H₂O, with H₂O as the proton's relay, on hydroxylated tetragonal SrTiO₃(001), SrO-ended, with 3.3 OH that bridge two Sr and 3.3 lattice OH per nm², with its Cl going to Sr", "sort": "an anion's removal by an acid", "process": "chemical etching, by neutral molecules or atoms in a vacuum, with no ions, light or solvent", "equation": "*Sr + *OH + HCl(g) + H₂O(g) → *Sr–Cl + H₂O(g) + H₂O(g)", "notation": "A star marks an atom that is bound to the rest of the solid, a dot a dangling bond, and (g) one molecule or atom in the gas.", "surface": "hydroxylated tetragonal SrTiO₃(001), SrO-ended, with 3.3 OH that bridge two Sr and 3.3 lattice OH per nm².", "molecules": ["HCl, hydrogen chloride", "H₂O, water"], "series": [{"series": "A molecule parts over two of the surface's atoms (the proton's relay: H₂O; the surface: hydroxylated tetragonal SrTiO₃(001), SrO-ended, with 3.3 OH that bridge two Sr and 3.3 lattice OH per nm²; the atoms to which its halves are drawn: Sr and OH)", "what_changes": "the etchant", "here": "HCl"}, {"series": "A molecule parts over two of the surface's atoms (the etchant: HCl; the surface: hydroxylated tetragonal SrTiO₃(001), SrO-ended, with 3.3 OH that bridge two Sr and 3.3 lattice OH per nm²; the atoms to which its halves are drawn: Sr and OH)", "what_changes": "the proton's relay", "here": "H₂O"}, {"series": "A molecule parts over two of the surface's atoms (the etchant: HCl; the proton's relay: H₂O; the atoms to which its halves are drawn: a cation and OH)", "what_changes": "the surface and its site", "here": "hydroxylated tetragonal SrTiO₃(001), SrO-ended, with 3.3 OH that bridge two Sr and 3.3 lattice OH per nm²; Sr and OH"}], "method": {"slab": "The slab was cut from the bulk crystal, with 5 planes, of which the lowest 2 are held. Water was split on it, at places that were sought with the learned potential PET-MAD and ranked in r²SCAN+rVV10. Its back has the same ending, which is held too. For this record DFT relaxed all but the 52 held atoms of the slab's 120 (Sr₂₄Ti₁₆H₁₆O₆₄), in a periodic cell of 11.00 by 11.00 Å at 90° (1.21 nm²) that is 30 Å high.", "dft": "Plane-wave PAW DFT, with a cutoff of 540 eV (around which the plane waves fade out), a 2×2 mesh of k-points shifted from Γ by 0.5 and 0.5 of a step, Gaussian smearing of 0.01 eV and a dipole correction. Each gas is one molecule in a box, at the same cutoff. Structures were converged on r²SCAN+rVV10's own forces, to 0.03 eV/Å unless a doubt says otherwise, by our optimiser, in which a learned potential only chooses the next point. Each energy is then a single point with a search for lower electronic states, magnetic ones included. The values in HSE06-D3(BJ), rev-vdW-DF2, RPBE and ωB97M-V are such single points on r²SCAN+rVV10's structures, and not those methods' own minima or saddles. RPBE has no dispersion term, so can put a state that dispersion binds, as it does a large adsorbed molecule, far too high.", "search": "Paths were searched with the potential PET-MAD (PET-MAD-S 1.6, learned from r²SCAN without spin), with D3(BJ) added. From 3 choices of reacting atoms it relaxed 240 poses with the bonds half made, tried to climb from 29 of them to saddles, and drove the bonds from 30 other starts, and found 10 paths, repeats included. The choices were of these sorts: over two bonded atoms; over two atoms that aren't bonded. 2 of the lowest paths were then tried in DFT. A path, or another reaction altogether, may exist. Beside those counts, a second search from 29 new starts, with another learned potential, offered DFT one further path. The lowest product was also sought by a second search, from new starts.", "zero_point_terms": "They are harmonic, from the vibrations of 10 atoms at and around the reacting bonds, with all the others held.", "warnings": "The optimiser's points go through the program's interface for dynamics, which can warn of a trajectory's energy whenever the search jumps to an unrelated structure. A real change of electronic state at a given structure shows against its single point, and is then listed as a doubt."}, "known_errors": ["This sort of step hasn't been checked against measurements. Where 17 saddles from the same search were set against experiments, mostly for small molecules on silicon and metals, r²SCAN+rVV10's energy from the gas was off by 0.38 eV on average (70% of their mean size), and too low in 16.", "In a random 44 steps with a whole barrier, a harder search from another seed moved that by a mean 0.04 eV (3%), and lowered no highest saddle by over 0.05 eV, but in two it found only a barrier 0.3 or 0.5 eV (5 or 48%) higher. Of eight with a partial or stray path, it lowered one by 1.05 eV (75% of those barriers' mean). Of 11 with no barrier, it gave a saddle in one. ", "Energies are electronic ones, extrapolated to no smearing, with no zero-point, thermal or entropy terms and no spin–orbit coupling. They hold for this slab and coverage, and the slab's size wasn't varied for this case."], "doubts": ["Some of these results are doubtful; see the notes after them."], "reacting_bonds": {"mechanism_searched": "The molecule's Cl goes to Sr. Its H goes to OH, which leaves as H₂O. The proton goes by way of H₂O, which takes it and gives up one of its own.", "where_the_product's_search_began": "over two bonded atoms", "bonds_to_form": ["Sr97–Cl121", "O123–H122", "O113–H124"], "bonds_to_break": ["Cl121–H122", "O123–H124"], "bonds_free_to_break_or_stay": ["O113–Sr97", "O113–Sr101"]}, "outcome": "No path for this step was found, so the barrier is unknown. The search ended thus: “It reacted in another way first.” The product is the lowest that a separate search with the potential found, relaxed by DFT.", "values": [{"quantity": "barrier", "definition": "No path was found.", "eV": null}, {"quantity": "reaction energy", "definition": "The energy of the products apart less that of the reactants apart. It's negative where the step releases energy.", "eV": {"r²SCAN+rVV10": -1.12, "HSE06-D3(BJ)": -1.25, "rev-vdW-DF2": -1.02, "RPBE": -1.05, "ωB97M-V": -1.15}, "agreement": "The slab's 4 methods with dispersion agree on the sign, and span 0.23 eV, or 21% of r²SCAN+rVV10's value. RPBE, without dispersion, has the same sign as r²SCAN+rVV10.", "zero_point_term_to_add_eV": {"r²SCAN+rVV10": 0.08}}], "states": {"about": "All of these are r²SCAN+rVV10's, unless a key names another method. An atom's number is its place in the cell, and a bonded neighbour is any atom within about 1.3 times the sum of the covalent radii, which at a saddle can be a mere contact. Stiff vibrations are the harmonic ones above 1300 cm⁻¹, of the atoms around the reacting bonds alone. A slab's gap and edges are those of the whole thin slab at its k-points, surface states and underside included, so they aren't the material's own. Those points omit Γ, so they can overstate even the slab's gap, and serve only to compare states. Where a molecule has no bound empty level, its LUMO is a state of its box. The dipole is the whole cell's, and is positive where its positive end is on top.", "in_order": [{"state": "the surface before the step", "is": "a minimum", "lengths_Å": {"O113–Sr97": 2.54, "O113–Sr101": 2.54}, "stiff_vibrations_per_cm": [2697, 3873], "bonded_neighbours_Å": {"Sr97": "8 O at 2.53 to 2.93", "Sr101": "8 O at 2.54 to 2.92", "O113": "H117 0.96, Sr97 2.54, Sr101 2.54"}, "bader_charges_e": {"Sr97": 1.63, "Sr101": 1.63, "O113": -1.33}, "gap_eV": {"r²SCAN+rVV10": 2.67, "HSE06-D3(BJ)": 3.81}, "band_edges_from_the_vacuum_eV": {"r²SCAN+rVV10": {"highest_filled": -4.85, "lowest_empty": -2.18}, "HSE06-D3(BJ)": {"highest_filled": -5.55, "lowest_empty": -1.74}}, "dipole_e_Å": 0.0}, {"state": "the first arriving gas", "is": "a molecule of HCl", "lengths_Å": {"Cl121–H122": 1.28}, "stiff_vibrations_per_cm": [2974], "bonded_neighbours_Å": {"Cl121": "H122 1.28", "H122": "Cl121 1.28"}, "bader_charges_e": {"Cl121": -0.29, "H122": 0.29}, "homo_lumo_gap_eV": {"r²SCAN+rVV10": 7.77, "HSE06-D3(BJ)": 8.29}}, {"state": "the second arriving gas", "is": "a molecule of H₂O", "lengths_Å": {"O123–H124": 0.96}, "stiff_vibrations_per_cm": [1642, 3811, 3913], "bonded_neighbours_Å": {"O123": "H124 0.96, H125 0.96", "H124": "O123 0.96"}, "bader_charges_e": {"O123": -1.13, "H124": 0.57}, "homo_lumo_gap_eV": {"r²SCAN+rVV10": 7.22, "HSE06-D3(BJ)": 7.97}}, {"state": "the surface after the step", "is": "a minimum", "lengths_Å": {"Sr97–Cl121": 2.99}, "stiff_vibrations_per_cm": [3276], "bonded_neighbours_Å": {"Sr97": "O95 2.53, O105 2.53, O91 2.55, O78 2.65, O83 2.74, O93 2.85, O69 2.87, Cl121 2.99", "Sr101": "O106 2.53, O94 2.53, O91 2.54, O79 2.65, O81 2.74, O93 2.85, O71 2.88, Cl121 3.01", "Cl121": "Sr97 2.99, Sr101 3.01"}, "bader_charges_e": {"Sr97": 1.62, "Sr101": 1.62, "Cl121": -0.82}, "gap_eV": {"r²SCAN+rVV10": 2.67, "HSE06-D3(BJ)": 3.81}, "band_edges_from_the_vacuum_eV": {"r²SCAN+rVV10": {"highest_filled": -5.57, "lowest_empty": -2.91}, "HSE06-D3(BJ)": {"highest_filled": -6.28, "lowest_empty": -2.47}}, "dipole_e_Å": -0.49, "other_bonds_since_the_reactants": "Sr101–Cl121 formed"}, {"state": "the first leaving gas", "is": "a molecule of H₂O", "lengths_Å": {"O113–H124": 0.96}, "stiff_vibrations_per_cm": [1643, 3812, 3913], "bonded_neighbours_Å": {"O113": "H124 0.96, H117 0.96", "H124": "O113 0.96"}, "bader_charges_e": {"O113": -1.14, "H124": 0.57}, "homo_lumo_gap_eV": {"r²SCAN+rVV10": 7.22, "HSE06-D3(BJ)": 7.97}}, {"state": "the second leaving gas", "is": "a molecule of H₂O", "lengths_Å": {"O123–H122": 0.96}, "stiff_vibrations_per_cm": [1641, 3811, 3912], "bonded_neighbours_Å": {"H122": "O123 0.96", "O123": "H125 0.96, H122 0.96"}, "bader_charges_e": {"H122": 0.57, "O123": -1.13}, "homo_lumo_gap_eV": {"r²SCAN+rVV10": 7.22, "HSE06-D3(BJ)": 7.97}}]}, "structures": {"about": "Positions in Å of the reacting groups and the atoms that hold them, with the vacuum along +z. The minima and saddles are r²SCAN+rVV10's. The slab is periodic in its plane, so two bonded atoms may be printed a cell apart.", "the surface before the step": "Sr97 8.30 10.91 16.29; Sr101 5.60 8.21 16.29; O113 6.63 9.88 17.91; H117 6.55 9.95 18.86", "the surface after the step": "Sr97 8.33 10.95 16.27; Sr101 5.56 8.18 16.27; Cl121 6.71 9.82 18.52"}, "notes_on_the_results": {"doubts": ["This slab is the plain cut of the crystal's low-temperature form, and leaves out any reconstruction of the real face. Its octahedra have turned to tilt mainly about an axis in the plane, unlike the bare slab's. Its indices are the cubic cell's.", "One of the potential's lowest adsorbed complexes reacted as DFT relaxed it, by this step or another, so there may be a way with no barrier."]}, "run_times": ["search for the step's paths with the learned potential PET-MAD and D3(BJ), 2 runs (125 atoms): 3,588 to 5,981 s each on 16 vCPUs (Intel Xeon).", "starts for a second search with the learned potential PET-MAD and D3(BJ), 2 runs (125 atoms): 595 to 673 s each on 8 vCPUs (AMD EPYC).", "searches for saddles and their ends with a learned potential, and not DFT, 2 runs (125 atoms): 124 to 132 s each on one shared H100.", "r²SCAN+rVV10 relaxation, with the learned potential PET-MAD choosing the steps, 9 runs (119 to 125 atoms): 95 to 1,001 s each on 16 vCPUs (AMD EPYC, Intel Xeon).", "r²SCAN+rVV10 single point, with a search for lower electronic states, 9 runs (119 to 125 atoms): 268 to 870 s each on 16 vCPUs (AMD EPYC, AMD EPYC 9755, Intel Xeon).", "r²SCAN+rVV10 relaxation of a molecule in the DFT code, with the learned potential PET-MAD choosing the steps, 4 runs (2 to 3 atoms): 9 to 13 s each on 8 vCPUs (AMD EPYC).", "r²SCAN+rVV10 single point of a molecule in the DFT code, with a search for lower electronic states, 4 runs (2 to 3 atoms): 13 to 31 s each on 8 vCPUs (AMD EPYC, Intel Xeon).", "r²SCAN+rVV10 search for saddles and their ends in the DFT code, with the learned potential PET-MAD choosing the steps, 2 runs (125 atoms): 1,669 to 4,532 s each on 16 vCPUs (AMD EPYC).", "search for the lowest product with the learned potential PET-MAD and D3(BJ), 2 runs (122 to 125 atoms): 245 to 553 s each on 16 vCPUs (AMD EPYC, Intel Xeon).", "first guesses at the step's saddles with the learned potential PET-MAD and D3(BJ) (122 atoms): 436 s on 16 vCPUs (AMD EPYC).", "relaxations with a learned potential, and not DFT (119 atoms): 29 s on one shared H100.", "checks of the proposed structures with the learned potential PET-MAD and D3(BJ) (122 atoms): 44 s on 8 vCPUs (Intel Xeon).", "relaxations with the learned potential PET-MAD and D3(BJ) (119 atoms): 65 s on 8 vCPUs (Intel Xeon).", "rev-vdW-DF2 single point of a molecule in the DFT code, with a search for lower electronic states, 4 runs (2 to 3 atoms): 9 to 39 s each on 8 vCPUs (AMD EPYC, Intel Xeon).", "RPBE single point of a molecule in the DFT code, with a search for lower electronic states, 4 runs (2 to 3 atoms): 6 to 23 s each on 8 vCPUs (AMD EPYC, Intel Xeon).", "HSE06-D3(BJ) single point of a molecule in the DFT code, with a search for lower electronic states, 4 runs (2 to 3 atoms): 11 to 42 s each on 8 vCPUs (AMD EPYC, Intel Xeon).", "ωB97M-V single point of a molecule in the DFT code, with a search for lower electronic states, 4 runs (2 to 3 atoms): 30 to 69 s each on 8 vCPUs (AMD EPYC, Intel Xeon).", "rev-vdW-DF2 single point, with a search for lower electronic states, 2 runs (119 to 120 atoms): 262 to 358 s each on 16 vCPUs (AMD EPYC, Intel Xeon).", "RPBE single point, with a search for lower electronic states, 2 runs (119 to 120 atoms): 126 to 144 s each on 16 vCPUs (AMD EPYC, Intel Xeon).", "HSE06-D3(BJ) single point, with a search for lower electronic states, 2 runs (119 to 120 atoms): 2,022 to 2,132 s each on 16 vCPUs (Intel Xeon).", "a run of the DFT code that needed more memory, 2 runs (119 to 120 atoms): 1,987 to 2,598 s each on 16 vCPUs (Intel Xeon).", "ωB97M-V single point, with a search for lower electronic states, 2 runs (119 to 120 atoms): 92 to 100 s each on one H100.", "r²SCAN+rVV10 force constants by finite differences in the DFT code, 2 runs (119 to 120 atoms): 454 to 870 s each on 16 vCPUs (AMD EPYC).", "r²SCAN+rVV10 force constants by finite differences in the DFT code, 4 runs (2 to 3 atoms): 27 to 100 s each on 8 vCPUs (AMD EPYC, Intel Xeon).", "single points on a second search's paths with the learned potential PET-MAD and D3(BJ) (125 atoms): 294 s on 4 vCPUs (AMD EPYC)."]}